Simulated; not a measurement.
{"formula": "Hg(AsF6)Br", "space_group": "P1", "property": "relaxed structure and formation energy", "method": {"name": "r²SCAN+rVV10", "program": "dft", "known_error": "On layered crystals in our tests, it missed measured formation enthalpies by 0.08 eV per atom and volumes by 1.9% on average; but in 131 F-rich crystals, r²SCAN+rVV10, mostly without a U, made every volume smaller than the measured one, by 6% on average. Its competing phases and elements may have used any of our builds. Put on one zero, their energies agreed within 0.13 meV per atom in nine of ten, but about one magnetic run in fifty ended in another state."}, "notes": ["The values with spin–orbit coupling rest on a further run, with no atom moved. All the others leave it out.", "The hull is built from a list of measured and predicted phases of these elements, in the same method. Most of those were relaxed by a learned potential and then loosely by DFT, which in a few left the potential's cell as it was.", "A label such as F1 counts that element's sites, in the structure's order.", "Our list of phases has no other structure of this formula, so none was compared.", "The gap of a halide in r²SCAN+rVV10 is typically 25 to 35% too narrow, by our tests."], "values": {"formation_energy_eV_per_atom": -1.937, "energy_above_hull_meV_per_atom": 0, "cohesive_energy_eV_per_atom": 3.11, "band_gap_eV": 2.17, "gap_is_direct": false, "least_direct_gap_eV": 2.42, "density_g_per_cm3": 5.43, "volume_Å3_per_atom": 15.96, "magnetic_order": "none", "formation_energy_with_spin_orbit_eV_per_atom": -1.931, "band_gap_with_spin_orbit_eV": 2.15, "least_direct_gap_with_spin_orbit_eV": 2.37, "dimensions_of_bonding": 3, "is_polar": true, "nearest_neighbours_Å": {"As–F": 1.71, "Hg–F": 2.47, "Hg–Br": 2.54}, "neighbours": {"Hg": "5 F at 2.47 to 2.78 Å and 2 Br at 2.54 and 2.56 Å [1 more F at 3.05 Å]", "As": "6 F at 1.71 to 1.76 Å [AsF₆ octahedron, angles 86 to 93°]", "Br": "2 Hg at 2.54 and 2.56 Å (131° apart)", "F1, F2, F5 and F6": "1 As at 1.73 to 1.76 Å and 1 Hg at 2.59 to 2.78 Å (As–F–Hg 100 to 139°)", "F3": "1 As at 1.76 Å and 1 Hg at 2.47 Å (As–F–Hg 104°)", "F4": "1 As at 1.71 Å"}, "lowest_mixture_of_other_formulas": [{"formula": "Hg(AsF6)F", "space_group": "P2_1/c", "share_of_atoms": 0.5, "formation_energy_eV_per_atom": -2.107, "structure_is_from": "the Materials Project"}, {"formula": "AsF5", "space_group": "P6_3/mmc", "share_of_atoms": 0.333, "formation_energy_eV_per_atom": -2.247, "structure_is_from": "the Materials Project"}, {"formula": "HgBr2", "space_group": "Cmc2_1", "share_of_atoms": 0.167, "formation_energy_eV_per_atom": -0.542, "structure_is_from": "the Materials Project"}], "energy_above_that_mixture_meV_per_atom": -44}, "structure": {"cell": {"a": 4.637, "b": 5.338, "c": 5.906, "alpha": 93.18, "beta": 89.72, "gamma": 100.27}, "sites": [["Hg", "1a", 0, 0, 0], ["As", "1a", 0.9857, 0.4416, 0.6173], ["Br", "1a", 0.4847, 0.9215, 0.1625], ["F", "1a", 0.1316, 0.3633, 0.3584], ["F", "1a", 0.1936, 0.7472, 0.6295], ["F", "1a", 0.2665, 0.3303, 0.7605], ["F", "1a", 0.7074, 0.5467, 0.4842], ["F", "1a", 0.7846, 0.1314, 0.6291], ["F", "1a", 0.8455, 0.511, 0.887]], "relaxed_in": "r²SCAN+rVV10", "before_relaxation": {"source": "a calculated one from the Alexandria database", "space_group": "P1", "cell": {"a": 4.717, "b": 5.479, "c": 6.397, "alpha": 91.66, "beta": 92.49, "gamma": 100.61}, "sites": [["Hg", "1a", 0, 0, 0], ["As", "1a", 0.9927, 0.4418, 0.617], ["Br", "1a", 0.4966, 0.934, 0.1603], ["F", "1a", 0.1348, 0.3247, 0.393], ["F", "1a", 0.2194, 0.7344, 0.6083], ["F", "1a", 0.2604, 0.3358, 0.7837], ["F", "1a", 0.7228, 0.5386, 0.4636], ["F", "1a", 0.7723, 0.1433, 0.6518], ["F", "1a", 0.8511, 0.5483, 0.8538]]}}, "notes_on_the_results": {"notes": ["DFT reaches this structure both by itself and after a learned potential has taken the relaxation's first steps. No distortion of lower symmetry was looked for, except any that an order of spins or orbitals brings, so the crystal may be unstable against one.", "Through its 2 Br and 5 F, Hg shares edges with 2 As, and corners with 2 Hg and 1 As. Through its 6 F, As shares edges with 2 Hg, and a corner with 1 Hg.", "The formation energy is relative to solid Hg, grey As, solid Br₂ and F₂ molecules.", "No moments survive from a start with parallel spins.", "The band gap is indirect, from the zone-boundary point k = (0.5, 0, 0) to Γ. The least direct gap lies at Γ. Here k is in the reciprocal axes of the conventional cell."]}, "run_times": {"relaxation_and_ground_state": ["The learned potential PET-MAD, first guess at the structure, which DFT may not use (9 atoms): 15 s on 4 vCPUs (AMD EPYC).", "r²SCAN+rVV10 single point, 3 runs (9 atoms): from 11 s (48 k-points) to 18 s (60 k-points, spin-polarised) on 4 vCPUs (AMD EPYC), summing to 46 s.", "r²SCAN+rVV10 relaxation, 4 runs (9 atoms): from 9 s (45 k-points, 7 steps) to 14 s (280 k-points, 2 steps) on 16 vCPUs (AMD EPYC), summing to 43 s.", "r²SCAN+rVV10 single point with band energies (9 atoms, 60 k-points, bands at 229 k-points): 12 s on 16 vCPUs (AMD EPYC).", "r²SCAN+rVV10 single point with band energies, 2 runs (9 atoms, 60 k-points): 14 s (bands at 29 k-points) and 15 s (bands at 15 k-points) on 4 vCPUs (Intel Xeon).", "r²SCAN+rVV10+SOC single point with band energies (9 atoms, 48 k-points, bands at 13 k-points): 10 s on 16 vCPUs (AMD EPYC).", "Together these used 23 vCPU-minutes."]}}